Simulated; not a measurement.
{"formula": "Mg4PdAg2Au", "space_group": "R-3m", "property": "optical response and colour of a metal", "method": {"name": "r²SCAN", "program": "dft", "known_error": "In our tests on 21 metals, its reflectance near 633 nm missed the measured one by 4 percentage points in the median, but by 19 to 28 in copper, TiN and AuAl₂, and in an earlier test by 38 in VN."}, "notes": ["The spectrum is that of independent particles, without local fields or spin–orbit coupling. The free electrons' damping isn't calculated, but taken as 0.1 eV. The transitions between bands are smeared by 0.1 eV, and their lifetimes, which would smooth peaks and dips, are left out.", "A reflectance is a flat surface's at normal incidence, and the colour is that of its mirror reflection in daylight. They and ε are means over polarisations. The film is free-standing and has that mean ε, and the sunlight is AM1.5G. The sphere is far smaller than the wavelength, and a value for a range is a mean over photon energy. The dip is the lowest clear local minimum from 390 to 750 nm, and its place is only rough.", "r²SCAN puts the filled d bands of Ag too high, so any transitions from them begin too low, in a true metal by some tenths of an eV.", "The lowest plasmon is taken as the first energy at which ε₁ rises through zero with an ε₂ under 2, or under 5 if that zero is sharp. The strongest peak of energy loss can lie far higher."], "values": {"unscreened_plasma_energy_of_free_electrons_eV": 7.38, "least_unscreened_plasma_energy_over_polarisations_eV": 6.74, "polarisation_of_plasmon_and_onset": "across c", "lowest_plasmon_eV": 7.75, "interband_onset_eV": null, "reflectance_percent": {"450 nm": 76, "550 nm": 70, "633 nm": 72, "650 nm": 73}, "permittivity_at_633_nm": {"ε1": -13, "ε2": 12}, "dip_in_reflectance": {"wavelength_nm": 570, "reflectance_percent": 69}, "interband_ε2": {"0.5 eV": 74, "0.75 eV": 32, "1 eV": 19, "1.25 eV": 9.0, "1.5 eV": 8.7, "2 eV": 12, "3 eV": 4.8, "5 eV": 4.0}, "plasmonic_quality_−ε1/ε2_at_633_nm": 1.1, "colour_CIELAB": {"L*": 88, "a*": -1, "b*": -3, "C*": 3}, "sunlight_absorbed_by_an_opaque_piece_percent": 18, "daylight_through_a_10_nm_film_percent": 27, "width_of_hyperbolic_range_eV": 0.0, "absorption_of_a_small_sphere_in_water_um2_per_um3": {"400 to 700 nm": 17, "700 to 1350 nm": 2.2}, "mean_interband_ε2_from_800_to_2500_nm": 24}, "structure": {"cell": {"a": 4.6, "c": 22.6}, "sites": [["Mg", "6c", 0, 0, 0.1242], ["Mg", "6c", 0, 0, 0.3743], ["Pd", "3a", 0, 0, 0], ["Ag", "6c", 0, 0, 0.2522], ["Au", "3b", 0, 0, 0.5]], "relaxed_in": "r²SCAN", "starting_structure": "a calculated one from the Alexandria database"}, "ground_state": {"method": "r²SCAN", "program": "dft", "energy_above_hull_meV_per_atom": 0, "magnetic_order": "none"}, "notes_on_the_results": {"notes": ["The free electrons' plasma energy is 7.38 eV (7.7 across c and 6.7 along c). The plasmon is given for light polarised across c, where the crystal conducts best. With the transitions between bands, the lowest plasmon lies at 7.75 eV, where that polarisation's ε₁ rises through zero and ε₂, with the free electrons' part, is 1.8. By axis, the lowest plasmons are: 7.75 eV across c and none under 8 eV along c.", "Up to 8 eV, the mean ε₂ of the transitions between bands has local peaks of 13 at 2.2 eV and 4.2 at 5.1 eV. For light polarised across c, the ε₂ of the transitions between bands is already over 1 at 0.3 eV, the lowest energy that is looked at, so no onset is given. A clear window, in which it stays under 1 just above the plasmon, is looked for only where the plasmon lies under 5 eV.", "Between 0.5 and 5 eV, a small sphere of it in water absorbs with its most prominent peak at 4.12 eV, where its cross-section for each volume is 183 μm² per μm³ and ε is −3.1 + 2.3i. The sphere's plasmon needs ε₁ near −3.5 and a small ε₂.", "From 7.75 eV to 8 eV, the highest that is looked at, ε₁ is negative for one polarisation and positive for another. But to count as hyperbolic it has to be larger in size than ε₂ in both, and no such range is 0.05 eV wide. Within that stretch it comes nearest at 7.92 eV, where ε is 0.07 + 1.8i across c and −0.06 + 1.7i along c."]}, "run_times": {"this_property": ["r²SCAN single point with independent-particle optics (8 atoms, 500 k-points, 106 bands, k·p interpolation between the k-points): 83 s on 4 vCPUs (AMD EPYC)."]}}